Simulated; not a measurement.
{"formula": "Zr6Ru7Ga16", "space_group": "Fm-3m", "property": "phonon-limited electrical resistivity", "method": {"name": "An attempt at harmonic phonons and their coupling to the electrons by linear response in r²SCAN, without spin–orbit coupling", "program": "dft", "known_error": "In our tests, several metals that have been made had an imaginary phonon in PBEsol, and of the 48 that didn't, three had one in r²SCAN."}, "structure": {"cell": {"a": 12.322}, "sites": [["Zr", "24e", 0.2833, 0, 0], ["Ru", "4a", 0, 0, 0], ["Ru", "24d", 0, 0.25, 0.25], ["Ga", "32f", 0.1238, 0.1238, 0.1238], ["Ga", "32f", 0.3445, 0.3445, 0.3445]], "relaxed_in": "r²SCAN", "starting_structure": "a calculated one from the Materials Project"}, "values": {"resistivity_300K_microohm_cm": null}, "ground_state": {"method": "r²SCAN", "program": "dft", "energy_above_hull_meV_per_atom": 64, "magnetic_order": "none"}, "notes_on_the_results": {"notes": ["No value is given. In r²SCAN it has an imaginary harmonic phonon, of 5.7i meV at q = (1, 0, 0) in the reciprocal axes of the cell that is given. The crystal may distort, or be held by its atoms' own motion, or the functional may be wrong. In that phonon, Zr has 64% of the atoms' mean square displacement, Ga 21% and Ru 14%. Of the mean square motion between Zr and its nearest neighbours (Ga), 13% is along the bonds and the rest across them."]}, "run_times": {"this_property": ["r²SCAN single point (29 atoms, 3×3×3 k-mesh): 12 s on 4 vCPUs (AMD EPYC).", "r²SCAN single point (29 atoms, 6×6×6 k-mesh): 12 s on 16 vCPUs (AMD EPYC).", "r²SCAN relaxation (29 atoms, 5×5×5 k-mesh, 3 steps): 16 s on 16 vCPUs (Intel Xeon).", "r²SCAN DFPT electron–phonon coupling with its ground state, Boltzmann resistivity and Eliashberg equations, stopped early after an imaginary phonon (29 atoms, 108 k-points, 4-point q-mesh): 7.6 min on 60 vCPUs (Intel Xeon).", "Together these used 7.8 vCPU-hours."]}}